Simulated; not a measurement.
{"formula": "Cs3Hg2CdBr9", "space_group": "P-3m1", "property": "optical response and colour of a metal", "method": {"name": "r²SCAN+rVV10", "program": "dft", "known_error": "In our tests on 21 metals, its reflectance near 633 nm missed the measured one by 4 percentage points in the median, but by 19 to 28 in copper, TiN and AuAl₂, and in an earlier test by 38 in VN."}, "notes": ["The spectrum is that of independent particles, without local fields or spin–orbit coupling. The free electrons' damping isn't calculated, but taken as 0.1 eV. The transitions between bands are smeared by 0.1 eV, and their lifetimes, which would smooth peaks and dips, are left out.", "A reflectance is a flat surface's at normal incidence, and the colour is that of its mirror reflection in daylight. They and ε are means over polarisations. The film is free-standing and has that mean ε, and the sunlight is AM1.5G. The sphere is far smaller than the wavelength, and a value for a range is a mean over photon energy."], "caution": "Some of these results are doubtful; see the notes after them.", "values": {"unscreened_plasma_energy_of_free_electrons_eV": null, "polarisation_of_plasmon_and_onset": "none, as they are those of the mean ε", "lowest_plasmon_eV": null, "interband_onset_eV": 1.0, "reflectance_percent": {"450 nm": 15, "550 nm": 14, "633 nm": 14, "650 nm": 14}, "permittivity_at_633_nm": {"ε1": 4.6, "ε2": 1.3}, "interband_ε2": {"0.5 eV": 0.18, "0.75 eV": 0.18, "1 eV": 1.0, "1.25 eV": 1.3, "1.5 eV": 1.2, "2 eV": 1.3, "3 eV": 1.6, "5 eV": 2.6}, "colour_CIELAB": {"L*": 44, "a*": 1, "b*": -3, "C*": 3}, "sunlight_absorbed_by_an_opaque_piece_percent": 85, "daylight_through_a_10_nm_film_percent": 85, "width_of_hyperbolic_range_eV": 0.0, "absorption_of_a_small_sphere_in_water_um2_per_um3": {"400 to 700 nm": 4.9, "700 to 1350 nm": 2.5}, "mean_interband_ε2_from_800_to_2500_nm": 0.8}, "structure": {"cell": {"a": 7.824, "c": 9.584}, "sites": [["Cs", "1a", 0, 0, 0], ["Cs", "2d", "1/3", "2/3", 0.3336], ["Hg", "2d", "1/3", "2/3", 0.8323], ["Cd", "1b", 0, 0, 0.5], ["Br", "3e", 0.5, 0, 0], ["Br", "6i", 0.1656, 0.8344, 0.6648]], "relaxed_in": "r²SCAN+rVV10", "starting_structure": "a calculated one from the Alexandria database"}, "ground_state": {"method": "r²SCAN+rVV10", "program": "dft", "energy_above_hull_meV_per_atom": 20, "magnetic_order": "none"}, "notes_on_the_results": {"notes": ["In this method it is a semimetal, whose few free carriers depend on how the Fermi level is smeared. Their plasma energy comes out about 0.6 eV, which is too rough to count as a value, and the plasmon gets none either.", "Up to 8 eV, the mean ε₂ of the transitions between bands has local peaks of 3.5 at 3.7 eV, 3.7 at 4.8 eV and 4.3 at 7.6 eV. It first reaches 1 at 1.00 eV.", "Between 0.5 and 5 eV, a small sphere of it in water absorbs with its most prominent peak at 4.92 eV, where its cross-section for each volume is 38 μm² per μm³ and ε is 2.2 + 3.1i. The sphere's plasmon needs ε₁ near −3.5 and a small ε₂."]}, "run_times": {"this_property": ["r²SCAN+rVV10 single point with independent-particle optics (15 atoms, 144 k-points, 211 bands, k·p interpolation between the k-points): 85 s on 16 vCPUs (Intel Xeon)."]}}